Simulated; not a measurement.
{"formula": "MgPdPtIn", "space_group": "F-43m", "property": "optical response and colour of a metal", "method": {"name": "r²SCAN", "program": "dft", "known_error": "In our tests on 21 metals, its reflectance near 633 nm missed the measured one by 4 percentage points in the median, but by 19 to 28 in copper, TiN and AuAl₂, and in an earlier test by 38 in VN."}, "notes": ["The spectrum is that of independent particles, without local fields or spin–orbit coupling. The free electrons' damping isn't calculated, but taken as 0.1 eV. The transitions between bands are smeared by 0.1 eV, and their lifetimes, which would smooth peaks and dips, are left out.", "A reflectance is a flat surface's at normal incidence, and the colour is that of its mirror reflection in daylight. They and ε are means over polarisations. The film is free-standing and has that mean ε, and the sunlight is AM1.5G. The sphere is far smaller than the wavelength, and a value for a range is a mean over photon energy. The dip is the lowest clear local minimum from 390 to 750 nm, and its place is only rough.", "The lowest plasmon is taken as the first energy at which ε₁ rises through zero with an ε₂ under 2, or under 5 if that zero is sharp. The strongest peak of energy loss can lie far higher. Over 8 eV ε₁ often grazes zero, so the plasmon can be many eV wide, and another zero could have counted. Its energy hasn't been tested against measurement."], "structure": {"cell": {"a": 6.428}, "sites": [["Mg", "4a", 0, 0, 0], ["Pd", "4c", 0.25, 0.25, 0.25], ["Pt", "4d", 0.75, 0.75, 0.75], ["In", "4b", 0.5, 0.5, 0.5]], "relaxed_in": "r²SCAN", "starting_structure": "a calculated one from the Alexandria database"}, "values": {"unscreened_plasma_energy_of_free_electrons_eV": 7.63, "lowest_plasmon_eV": 14.21, "interband_onset_eV": null, "reflectance_percent": {"450 nm": 34, "550 nm": 56, "633 nm": 72, "650 nm": 74}, "permittivity_at_633_nm": {"ε1": -8.4, "ε2": 5.5}, "dip_in_reflectance": {"wavelength_nm": 440, "reflectance_percent": 33}, "interband_ε2": {"0.5 eV": 61, "0.75 eV": 19, "1 eV": 6.8, "1.25 eV": 3.4, "1.5 eV": 3.0, "2 eV": 4.8, "3 eV": 7.8, "5 eV": 5.7}, "plasmonic_quality_−ε1/ε2_at_633_nm": 1.5, "colour_CIELAB": {"L*": 80, "a*": 6, "b*": 25, "C*": 26}, "sunlight_absorbed_by_an_opaque_piece_percent": 26, "daylight_through_a_10_nm_film_percent": 55, "absorption_of_a_small_sphere_in_water_um2_per_um3": {"400 to 700 nm": 33, "700 to 1350 nm": 2.4}, "mean_interband_ε2_from_800_to_2500_nm": 14}, "ground_state": {"method": "r²SCAN", "program": "dft", "energy_above_hull_meV_per_atom": 7, "magnetic_order": "none"}, "notes_on_the_results": {"notes": ["The mean ε₁ first rises through zero at 2.66 eV, but with an ε₂ of 6.1 that is too damped to count as a plasmon. The lowest zero that is sharp, or has little loss, is the plasmon at 14.21 eV.", "Up to 8 eV, the mean ε₂ of the transitions between bands has a local peak of 11 at 3.3 eV. It is already over 1 at 0.3 eV, the lowest energy that is looked at, so no onset is given. A clear window, in which it stays under 1 just above the plasmon, is looked for only where the plasmon lies under 5 eV.", "Between 0.5 and 5 eV, a small sphere of it in water absorbs with its most prominent peak at 2.36 eV, where its cross-section for each volume is 49 μm² per μm³ and ε is −3.2 + 5.2i. By 5 eV that cross-section has risen further, to 74. The sphere's plasmon needs ε₁ near −3.5 and a small ε₂."]}, "run_times": {"this_property": ["r²SCAN single point with independent-particle optics (4 atoms, 1,024 k-points, 62 bands, k·p interpolation between the k-points): 27 s on 4 vCPUs (AMD EPYC)."]}}